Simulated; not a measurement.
{"material": "amorphous Sc₀.₉Al₀.₁O₁.₅ on monolayer WSe₂", "family": "amorphous insulators on monolayer channels", "design": {"channel": "WSe2", "host": "Sc", "guest": "Al", "share": 0.1, "nitrogen": 0}, "what": "one cell of amorphous Sc₀.₉Al₀.₁O₁.₅", "formula": "Al4Sc38O63", "method": "Quenched from the melt with the learned potential PET-MAD, which also gave the vibrations, and relaxed with its cell in r²SCAN (our DFT code). The gap with vibrations is from one snapshot, so its difference from the gap at rest is noisy. A gap is at Γ. It passes over one filled level for every 20 anions, and up to as many empty ones that are spread over fewer than ten atoms. The number of empty levels that are passed over is 1 in r²SCAN, 0 in HSE06, and in dielectric-dependent PBE0 0 at rest and 0 in the snapshot. So those four gaps may not all end on the same level. With no empty level passed over in each, and the same filled ones, the gaps would be 4.16, 5.38, 6.05 and 5.94 eV. Our DFT code is version 0.2.0, and VASP is version 6.6.1, in our patched build r10. PET-MAD gives forces in two ways, as the gradient of its energy and by a quicker direct prediction, which needn't agree with it. This cell was quenched with the gradient, and the glasses in the method's own check against measurements with the direct forces. The optical permittivity is from r²SCAN in VASP.", "check_against_measurements": {"summary": "This method failed its check, against 20 barriers for holes by photoemission on MoS₂ and WS₂ of one or more layers. A change of insulator was 1.31 eV off (root mean square), where 0.5 was allowed and predicting no change gives 1.28. The values were 1.0 eV off, and the worst, one each of TiO₂ and ZnO, 2.5 eV. Three changes of channel on silica were 0.95 eV off, against 0.57. Six conduction edges by internal photoemission were from 0.4 eV too low to 1.4 eV too high. These figures are from before hydrogen was tethered to the anions in the melt. The channel's gap, which the barrier for electrons subtracts, is unchecked, as are the density, the permittivity and the bonds.", "properties": {}}, "caveats": ["By our own rule, a cell is partly crystallised if its cations' strongest Bragg peak is over half a perfect crystal's. Glassy ones have 0.15 to 0.4 of it, and some lie between.", "The hybrid's gaps of these glasses can miss those of real films by about 2 eV either way. Silica's is 9.9 eV against a measured 8.9 (Afanas'ev and Stesmans, 2000)."], "quench_ps": 14.1, "partly_crystallised": false, "density_g_cm3": 3.7, "optical_permittivity_zz": 4.145, "gap_ev": {"r2scan": 4.318, "hse06": 5.376, "dielectric_dependent_pbe0": 6.052, "dielectric_dependent_pbe0_with_vibrations": 5.937}, "cations": {"Al": {"anions_around": 4.5, "median_bond_angstrom": 1.796}, "Sc": {"anions_around": 6.079, "median_bond_angstrom": 2.119}}, "largest_force_left_ev_angstrom": 0.024, "structure_from_learned_potential": {"lattice_angstrom": [[10.836, 0.0, 0.0], [0.0, 10.836, 0.0], [0.0, 0.0, 10.836]], "sites_fractional": [["O", 0.15, 0.8596, 0.0726], ["Al", 0.98, 0.2144, 0.1446], ["Sc", 0.5732, 0.7812, 0.6683], ["Sc", 0.4404, 0.5037, 0.0964], ["Sc", 0.1595, 0.6326, 0.5435], ["Sc", 0.9968, 0.4194, 0.5315], ["O", 0.1767, 0.1814, 0.9101], ["O", 0.9608, 0.6101, 0.5717], ["O", 0.819, 0.4351, 0.0411], ["O", 0.6622, 0.7252, 0.8514], ["O", 0.5054, 0.0648, 0.4436], ["O", 0.1363, 0.7271, 0.7344], ["Sc", 0.1107, 0.0102, 0.9827], ["Sc", 0.2209, 0.7059, 0.1365], ["O", 0.9371, 0.1084, 0.4611], ["Sc", 0.702, 0.5457, 0.9455], ["Al", 0.0428, 0.8712, 0.7595], ["Sc", 0.5564, 0.0401, 0.8494], ["Al", 0.4076, 0.0408, 0.0716], ["Sc", 0.7876, 0.1983, 0.3927], ["O", 0.5555, 0.5835, 0.3516], ["O", 0.0254, 0.9607, 0.6244], ["O", 0.5974, 0.3652, 0.5919], ["O", 0.9548, 0.9489, 0.8898], ["O", 0.2575, 0.0739, 0.1162], ["Sc", 0.5406, 0.5096, 0.7082], ["Sc", 0.763, 0.308, 0.6866], ["O", 0.8928, 0.6241, 0.9288], ["O", 0.5164, 0.0933, 0.1779], ["Sc", 0.4866, 0.7341, 0.9295], ["O", 0.5053, 0.5305, 0.8994], ["O", 0.6305, 0.3108, 0.3382], ["Sc", 0.6373, 0.9504, 0.1395], ["O", 0.8267, 0.3627, 0.4953], ["O", 0.2834, 0.0005, 0.6118], ["Sc", 0.8573, 0.0355, 0.6104], ["O", 0.7108, 0.9726, 0.9517], ["Sc", 0.2922, 0.1096, 0.7686], ["Sc", 0.2921, 0.5187, 0.8449], ["O", 0.5785, 0.3725, 0.0698], ["O", 0.4677, 0.8894, 0.7793], ["O", 0.3233, 0.6513, 0.9896], ["O", 0.3459, 0.323, 0.2214], ["Sc", 0.2973, 0.8277, 0.7022], ["Sc", 0.4676, 0.218, 0.3126], ["O", 0.7211, 0.893, 0.6033], ["O", 0.8524, 0.2583, 0.2291], ["O", 0.7018, 0.1505, 0.5642], ["O", 0.096, 0.3327, 0.155], ["Sc", 0.394, 0.6725, 0.3821], ["Sc", 0.8223, 0.729, 0.5741], ["O", 0.8076, 0.7753, 0.3881], ["O", 0.7974, 0.8223, 0.1321], ["O", 0.9519, 0.2177, 0.9824], ["Sc", 0.2125, 0.4279, 0.3151], ["Sc", 0.8898, 0.92, 0.2622], ["O", 0.5909, 0.6372, 0.0861], ["Sc", 0.1219, 0.1064, 0.5248], ["Sc", 0.9901, 0.4923, 0.0389], ["O", 0.741, 0.0273, 0.301], ["O", 0.6715, 0.1943, 0.8505], ["O", 0.1014, 0.464, 0.8942], ["Sc", 0.674, 0.6883, 0.2476], ["O", 0.2714, 0.7717, 0.5201], ["O", 0.3054, 0.8218, 0.2814], ["O", 0.1579, 0.4908, 0.664], ["O", 0.0566, 0.6126, 0.1541], ["O", 0.3407, 0.3914, 0.9781], ["O", 0.6683, 0.6196, 0.5969], ["O", 0.4058, 0.2678, 0.484], ["Sc", 0.1672, 0.9473, 0.2418], ["Sc", 0.0481, 0.2852, 0.813], ["Sc", 0.8223, 0.8056, 0.922], ["Sc", 0.2494, 0.2627, 0.0681], ["O", 0.1931, 0.9447, 0.8241], ["O", 0.5765, 0.8412, 0.2728], ["O", 0.9026, 0.7727, 0.7444], ["O", 0.0074, 0.053, 0.1691], ["O", 0.3906, 0.3968, 0.7375], ["O", 0.9304, 0.4055, 0.717], ["O", 0.0377, 0.822, 0.3092], ["O", 0.6785, 0.4267, 0.8058], ["O", 0.3055, 0.5223, 0.4677], ["Sc", 0.9573, 0.6505, 0.3077], ["Sc", 0.2825, 0.364, 0.5821], ["Al", 0.5329, 0.1948, 0.5659], ["Sc", 0.5213, 0.3202, 0.9001], ["O", 0.2197, 0.0523, 0.3817], ["O", 0.4821, 0.9053, 0.024], ["O", 0.4737, 0.1438, 0.7092], ["O", 0.3189, 0.5723, 0.23], ["O", 0.1721, 0.2215, 0.6754], ["O", 0.425, 0.1408, 0.9405], ["Sc", 0.8295, 0.1099, 0.9035], ["Sc", 0.6342, 0.9281, 0.4279], ["O", 0.4177, 0.6675, 0.7308], ["O", 0.792, 0.5376, 0.2883], ["Sc", 0.6678, 0.4694, 0.4497], ["Sc", 0.352, 0.941, 0.4519], ["Sc", 0.9965, 0.5877, 0.7664], ["Sc", 0.7265, 0.3849, 0.1852], ["O", 0.1374, 0.3132, 0.4556], ["O", 0.498, 0.8169, 0.5039], ["O", 0.0742, 0.5389, 0.391], ["O", 0.8967, 0.1662, 0.7392]]}, "structure_after_r2scan": {"lattice_angstrom": [[10.84, -0.146, -0.009], [-0.146, 10.68, -0.121], [-0.009, -0.121, 10.95]], "sites_fractional": [["O", 0.1467, 0.8527, 0.0725], ["Al", 0.9791, 0.2182, 0.143], ["Sc", 0.574, 0.7802, 0.6656], ["Sc", 0.4413, 0.5042, 0.0987], ["Sc", 0.1599, 0.6313, 0.5419], ["Sc", 0.9967, 0.4174, 0.5304], ["O", 0.1715, 0.1813, 0.9121], ["O", 0.9602, 0.6105, 0.5668], ["O", 0.8124, 0.4538, 0.0547], ["O", 0.6634, 0.7255, 0.8521], ["O", 0.507, 0.0624, 0.4444], ["O", 0.1346, 0.7299, 0.7272], ["Sc", 0.1158, 0.0036, 0.9829], ["Sc", 0.2211, 0.7016, 0.1361], ["O", 0.9371, 0.1099, 0.4605], ["Sc", 0.7005, 0.5501, 0.9484], ["Al", 0.0428, 0.8746, 0.7551], ["Sc", 0.5585, 0.0407, 0.8529], ["Al", 0.4103, 0.041, 0.072], ["Sc", 0.7874, 0.1987, 0.3927], ["O", 0.5535, 0.5778, 0.3474], ["O", 0.0238, 0.9617, 0.6221], ["O", 0.5977, 0.3628, 0.5937], ["O", 0.9573, 0.9538, 0.8868], ["O", 0.2599, 0.0699, 0.1143], ["Sc", 0.5418, 0.5075, 0.7099], ["Sc", 0.7628, 0.3086, 0.6887], ["O", 0.8964, 0.6258, 0.9249], ["O", 0.5176, 0.0924, 0.1807], ["Sc", 0.4871, 0.7339, 0.9262], ["O", 0.5051, 0.5294, 0.8991], ["O", 0.6297, 0.3072, 0.3408], ["Sc", 0.6362, 0.9478, 0.1418], ["O", 0.8246, 0.3634, 0.4969], ["O", 0.2857, 0.0023, 0.6125], ["Sc", 0.8575, 0.0386, 0.6096], ["O", 0.7137, 0.9757, 0.9556], ["Sc", 0.2922, 0.115, 0.7682], ["Sc", 0.2942, 0.5175, 0.8466], ["O", 0.5769, 0.3723, 0.0686], ["O", 0.4709, 0.8881, 0.7787], ["O", 0.325, 0.6504, 0.9906], ["O", 0.3486, 0.321, 0.2233], ["Sc", 0.2991, 0.8298, 0.7005], ["Sc", 0.4635, 0.2144, 0.3174], ["O", 0.722, 0.8923, 0.6051], ["O", 0.8518, 0.2587, 0.2283], ["O", 0.7024, 0.148, 0.5639], ["O", 0.1021, 0.3313, 0.1597], ["Sc", 0.3956, 0.67, 0.38], ["Sc", 0.824, 0.7303, 0.572], ["O", 0.8049, 0.7804, 0.3881], ["O", 0.7952, 0.8203, 0.1311], ["O", 0.9458, 0.243, 0.9843], ["Sc", 0.2106, 0.4222, 0.3133], ["Sc", 0.8893, 0.9213, 0.2605], ["O", 0.589, 0.6398, 0.0861], ["Sc", 0.1224, 0.1073, 0.5226], ["Sc", 0.9868, 0.492, 0.0321], ["O", 0.7402, 0.0261, 0.3001], ["O", 0.6755, 0.1954, 0.8515], ["O", 0.1043, 0.4684, 0.8901], ["Sc", 0.6751, 0.6861, 0.2477], ["O", 0.2737, 0.7719, 0.5193], ["O", 0.3027, 0.822, 0.2809], ["O", 0.1551, 0.4895, 0.6593], ["O", 0.0538, 0.6077, 0.1559], ["O", 0.341, 0.39, 0.9784], ["O", 0.6671, 0.6194, 0.5958], ["O", 0.4043, 0.263, 0.4883], ["Sc", 0.1682, 0.9463, 0.2407], ["Sc", 0.0503, 0.288, 0.8117], ["Sc", 0.8242, 0.8088, 0.9211], ["Sc", 0.2518, 0.2604, 0.0697], ["O", 0.1954, 0.945, 0.822], ["O", 0.5739, 0.8366, 0.2741], ["O", 0.9019, 0.7724, 0.7428], ["O", 0.006, 0.0549, 0.1599], ["O", 0.3881, 0.3934, 0.7373], ["O", 0.9305, 0.4071, 0.7155], ["O", 0.0349, 0.8242, 0.3085], ["O", 0.6788, 0.4281, 0.8073], ["O", 0.3061, 0.5213, 0.4662], ["Sc", 0.9578, 0.6461, 0.3089], ["Sc", 0.282, 0.3655, 0.5798], ["Al", 0.5322, 0.193, 0.5688], ["Sc", 0.5197, 0.3201, 0.8989], ["O", 0.2235, 0.053, 0.3819], ["O", 0.4833, 0.9052, 0.0224], ["O", 0.4773, 0.1467, 0.7147], ["O", 0.3165, 0.5697, 0.229], ["O", 0.1711, 0.2221, 0.6764], ["O", 0.4252, 0.1403, 0.9429], ["Sc", 0.8319, 0.1162, 0.9062], ["Sc", 0.6362, 0.9257, 0.4285], ["O", 0.417, 0.6634, 0.7322], ["O", 0.7889, 0.5364, 0.2989], ["Sc", 0.6668, 0.4692, 0.4502], ["Sc", 0.3515, 0.9403, 0.452], ["Sc", 0.9962, 0.5899, 0.7633], ["Sc", 0.7222, 0.3811, 0.1876], ["O", 0.1367, 0.3082, 0.4559], ["O", 0.4989, 0.8138, 0.5039], ["O", 0.0751, 0.535, 0.3898], ["O", 0.8969, 0.1681, 0.7418]]}, "run_times": ["r²SCAN and HSE06 on the channel in our DFT code, 2 runs (3 to 12 atoms): 24 to 45 s each on 16 vCPUs (AMD EPYC, Intel Xeon).", "melt and quench of the film with PET-MAD, 16 runs (137 atoms): 1,445 to 3,512 s each on 4 vCPUs (AMD EPYC).", "relaxation of the sheet on the film with PET-MAD and D3, 16 runs (173 atoms): 386 to 1,202 s each on 4 vCPUs (AMD EPYC).", "r²SCAN+rVV10 relaxation of the stack in our DFT code, 16 runs (173 atoms): 85 to 208 s each on 16 vCPUs (AMD EPYC, Intel Xeon).", "melt, quench and vibrations of the glass with PET-MAD, on its energy's gradient, 6 runs (105 atoms): 2,249 to 2,988 s each on 4 vCPUs (Intel Xeon).", "r²SCAN relaxation of the glass in our DFT code, 6 runs (105 atoms): 82 to 464 s each on 16 vCPUs (AMD EPYC, Intel Xeon).", "levels of the glass in our DFT code, once with HSE06 and twice with dielectric-dependent PBE0, 6 runs (105 atoms): 220 to 344 s each on 16 vCPUs (AMD EPYC)."]}